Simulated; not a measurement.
{"formula": "CaSiO3", "space_group": "P2_1/c", "property": "point defect", "of": {"defect": "Si vacancy", "site": ["Si", "4e", 0.2306, 0.5924, 0.9076]}, "method": {"name": "r²SCAN supercell at one k-point, searched from several starting structures in PBEsol, corrected for its size, and set against HSE06's band edges", "program": "VASP 6.6.1, with our DFT code for the band edges and the permittivity, and pydefect 0.10.1 for the correction", "known_error": "This sort of defect wasn't checked systematically, but donors' levels deeper than 0.1 eV were 0.4 eV from measured ones on average, and anion vacancies' 0.6 eV; formation energies were 0.5 eV off for Schottky and Frenkel pairs, nearly all in halides, and a like calculation of neutral oxygen vacancies was 0.8 eV off."}, "notes": ["Only the nearest neighbours are listed, so longer bonds may be left out.", "The remaining notes are on the crystal's structure and ground state.", "The gap in r²SCAN is typically 20 to 30% too narrow, by our tests."], "caution": "Some of these results are doubtful; see the notes after them.", "structure": {"cell": {"a": 7.075, "b": 7.32, "c": 15.417, "beta": 95.51}, "sites": [["Ca", "4e", 0.0289, 0.1246, 0.2527], ["Ca", "4e", 0.2601, 0.6266, 0.5998], ["Ca", "4e", 0.2632, 0.1218, 0.602], ["Si", "4e", 0.2306, 0.1584, 0.9075], ["Si", "4e", 0.2306, 0.5924, 0.9076], ["Si", "4e", 0.4434, 0.6238, 0.3015], ["O", "4e", 0.0346, 0.6392, 0.8494], ["O", "4e", 0.0358, 0.1124, 0.8479], ["O", "4e", 0.2337, 0.1223, 0.0092], ["O", "4e", 0.2369, 0.6278, 0.0099], ["O", "4e", 0.2725, 0.1242, 0.39], ["O", "4e", 0.2997, 0.6238, 0.2144], ["O", "4e", 0.3299, 0.1253, 0.201], ["O", "4e", 0.4063, 0.6967, 0.8644], ["O", "4e", 0.4076, 0.0556, 0.8642]], "relaxed_in": "r²SCAN", "starting_structure": "a measured one from the Crystallography Open Database"}, "values": {"stable_charges": null, "transition_levels": null, "formation_energy_with_fermi_level_at_valence_band_top_eV": null, "formation_energy_with_fermi_level_in_mid_gap_eV": null}, "ground_state": {"method": "r²SCAN", "program": "our DFT code", "energy_above_hull_meV_per_atom": 0, "magnetic_order": "none"}, "notes_on_the_results": {"notes": ["Charges from +2 to −4 were calculated, in a supercell of 120 atoms whose images lie 10.2 Å apart. There, at one mean-value k-point, away from Γ, VASP relaxed 60 defect structures with PBEsol, and then, with r²SCAN, the best at each charge that the defect held. A relaxation stops, often at its first step in the second functional, once it is predicted to gain under 4 meV more in the first or 8 meV in the second, and that gain is counted. One that runs out of steps may have up to 50 meV left. The size correction (after Kumagai and Oba) uses a static permittivity of 6.8 to 7.3 by axis. Of three sites it is on the one that is lowest at a charge of −4, by 0.55 and 0.89 eV in PBEsol. Its other charges were started only there, and on another site its levels may differ.", "The band edges are HSE06's, by our DFT code, 6.7 eV apart. Aligned by the mean electrostatic potential, HSE06's valence-band top lies 0.81 eV below r²SCAN's, and its conduction-band bottom 0.30 eV above r²SCAN's, whose gap is 5.60 eV with the supercell's settings. Unless it is said below, a deep level stays put while those edges move, so its depth changes by that edge's shift.", "The defect's levels aren't settled, since at a charge of 0 a run didn't finish or didn't settle.", "The study goes on without counting those runs of the defect, so none of the numbers below is settled. As the Fermi level rises through the gap, the defect's charge goes from +2 to +1, then 0, then −1, then −2, then −3, then −4. (+2/+1) lies 0.66 eV above the valence-band top and 6.05 eV below the conduction-band bottom. (+1/0) lies 1.53 eV above the valence-band top and 5.17 eV below the conduction-band bottom. (0/−1) lies 2.54 eV above the valence-band top and 4.17 eV below the conduction-band bottom. (−1/−2) lies 3.39 eV above the valence-band top and 3.32 eV below the conduction-band bottom. (−2/−3) lies 4.55 eV above the valence-band top and 2.15 eV below the conduction-band bottom. (−3/−4) lies 4.72 eV above the valence-band top and 1.99 eV below the conduction-band bottom.", "At a charge of −4, one Ca atom nearby moves 1.5 Å towards the site, and then has 4 O at 2.10 to 2.32 Å. At a charge of −3, with one unpaired electron and 94% of the atoms' spin on two O, one Ca atom nearby moves 1.6 Å towards the site, and then has 4 O at 2.17 to 2.32 Å. At a charge of −2, one Ca atom nearby moves 1.5 Å towards the site, and then has 5 O at 2.23 to 2.68 Å, and two O have formed a bond of 1.49 Å. At a charge of −1, with one unpaired electron and 94% of the atoms' spin on two O, one O atom nearby moves 1.4 Å, and then has 1 O at 1.35 Å, while 2 other O atoms move 0.7 Å. At a charge of 0, one O atom nearby moves 1.9 Å, into the empty site, and then has 2 O at 1.42 to 1.49 Å.", "Formation energy, not settled: 4.92 eV with the Fermi level in mid-gap (3.54 eV at the valence-band top and −5.89 eV at the conduction-band bottom), under the conditions of growth that favour the defect most, with a chemical potential, counted from the element at 0 K, of −7.26 eV for Si, in equilibrium with O₂ gas at 1000 K and 1 bar and solid Ca₈Si₅O₁₈ from the Materials Project. Under the conditions that favour it least, it costs 7.26 eV more. Where the energy is below zero, the defect would form until it had moved the Fermi level.", "At a charge of −2 the defect can capture a hole from the valence-band top, which frees 3.39 eV. Its luminescence isn't settled, since its levels aren't, so these numbers are only for information. The atoms then move, by 4.2 amu^½ Å in mass-weighted distance, and give 1.40 eV to phonons, so the emission peaks at 1.99 eV. Of that relaxation, 0.33 eV is the correction for the cell's size, mostly for the ions' polarisation beyond it. The motion and its forces are only those within the cell. By the forces that set off that motion, the phonons' mean energy is 58 meV, and so the Huang–Rhys factor is 24. That makes the band 0.67 eV wide at half its height in the cold, and 0.75 eV at 300 K. The two states' parabolas cross 0.70 eV up, which is the classical barrier to capture without light. Any error in HSE06's gap passes into these energies.", "At a charge of +2 and 0 at least one starting structure didn't settle, or rearranged the whole cell, and is left out. At a charge of −2 or above, the vacancy's holes can bond the anions around it in many ways. So further starting structures brought those anions together, or moved one towards the empty site. The most promising new structures, if any, were also relaxed in r²SCAN, and count where it finds them clearly lower. A still lower one isn't ruled out."]}, "run_times": {"this_property": ["Our DFT code, r²SCAN single point (60 atoms, 18 k-points): 12 s on 16 vCPUs (AMD EPYC).", "Our DFT code, HSE06 single point with band energies (60 atoms, 8 k-points, bands at 1 k-point): 2.9 min on 32 vCPUs (AMD EPYC).", "Our DFT code, r²SCAN single point with band energies (60 atoms, 24 k-points, bands at 4 k-points): 21 s on 16 vCPUs (AMD EPYC).", "Our DFT code, r²SCAN DFPT Γ-point phonons, permittivity and Born charges with their ground state (60 atoms, 18 k-points, further k-points of its own for the field's response): 5.3 min on 16 vCPUs (AMD EPYC).", "pydefect, finite-size charge corrections, 51 runs: 2 to 4 s each on 4 vCPUs, summing to 2.4 min.", "Its runs, timed or not, include those on the perfect crystal, and any on an element, but not those behind its hull of competing phases."]}}